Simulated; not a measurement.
{"formula": "Li3GaN2", "space_group": "Ia-3", "property": "electric field gradients and quadrupole couplings", "method": {"name": "r²SCAN", "program": "dft", "known_error": "In our tests on 74 crystals, 83 quadrupole couplings of various elements lay typically 10% from the measured ones, and within 25% four times in five, though small ones can be far off."}, "notes": ["The gradients are for atoms at rest. Vzz is the tensor's principal value of largest size. A coupling is the size of eQVzz/h, for the isotope's tabulated quadrupole moment Q (Stone, IAEA, INDC(NDS)-0833, 2021). A site's number counts its element's sites in the structure's order.", "The remaining notes are on the crystal's structure and ground state.", "The gap in r²SCAN is typically 20 to 30% too narrow, by our tests."], "values": {"sites": {"Li": {"Vzz_1e21_V_per_m2": 0.073, "asymmetry": 0.54, "isotope": "7Li", "quadrupole_coupling_size_MHz": 0.071, "highest_NQR_line_MHz": 0.037}, "Ga": {"Vzz_1e21_V_per_m2": 0.39, "asymmetry": 0.0, "Vzz_axis": "along ⟨111⟩ (towards a neighbouring N)", "isotope": "69Ga", "quadrupole_coupling_size_MHz": 1.62, "highest_NQR_line_MHz": 0.809}, "N1": {"Vzz_1e21_V_per_m2": 4.7, "asymmetry": 0.0, "isotope": "14N", "quadrupole_coupling_size_MHz": 2.32, "highest_NQR_line_MHz": 1.74}, "N2": {"Vzz_1e21_V_per_m2": 3.24, "asymmetry": 0.74, "isotope": "14N", "quadrupole_coupling_size_MHz": 1.6, "highest_NQR_line_MHz": 1.5}}}, "structure": {"cell": {"a": 9.559}, "sites": [["Li", "48e", 0.1147, 0.1464, 0.3776], ["Ga", "16c", 0.118, 0.118, 0.118], ["N", "8a", 0, 0, 0], ["N", "24d", 0.2274, 0, 0.25]], "relaxed_in": "r²SCAN", "starting_structure": "a measured one from the Crystallography Open Database"}, "ground_state": {"method": "r²SCAN", "program": "dft", "energy_above_hull_meV_per_atom": 0, "magnetic_order": "none"}, "notes_on_the_results": {"notes": ["Among the atoms of Ga, Vzz lies along 4 different directions.", "By Löwdin's projections, Ga's p orbital along the axis of Vzz holds 0.59 electrons, and the two across it 0.58 each on average. These counts move charge from anions to cations, so they compare only between sites with like neighbours, and to about 0.03 electron. In our tests an imbalance of under 0.2 electron followed the gradient poorly."]}, "run_times": {"this_property": ["r²SCAN single point with electric field gradients (48 atoms, 5×5×5 k-mesh): 8 s on 16 vCPUs (AMD EPYC).", "r²SCAN single point (48 atoms, 5×5×5 k-mesh): 10 s on 16 vCPUs (AMD EPYC).", "Together these used 4.8 vCPU-minutes."]}}